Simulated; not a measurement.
{"material": "amorphous SiO₂/largely crystalline HfO₂ with an oxide layer of Po, at 3.6×10¹⁴ cations/cm²", "family": "thinner and thicker dipole layers between amorphous silica and largely crystalline hafnia", "design": {"dopant": "Po", "codopant": null, "share": 50, "cations": 4}, "added_cations_1e14_per_cm2": {"Po": 3.63}, "method": "Learned potentials made this structure. NEP89 quenched the two films, and PET-MAD relaxed them, and then, with every mass set to 25 u, melted the middle of the stack at 5000 K, held it at 3200 K for 4.5 ps, cooled it to 1400 K in 9 ps and then to 100 K, and relaxed it. r²SCAN at 500 eV (PAW, Γ point, dipole correction) then relaxed it for up to 12 steps, towards 0.12 eV/Å. Atoms tagged 0 stayed where the potentials put them, and those tagged 2 moved as one body. The undoped stacks' and crystalline oxides' values were calculated beforehand in the DFT code, with the same PAW files. A threshold shift is the vacuum step of a blank, which is the same stack with a layer of HfO₂, less this stack's. The blank's layer has as many cations as this one. What HSE06 adds to the blank is taken from a blank with eight. No cell was tested for whether bonds still join the silica to the hafnia.", "check_against_measurements": "At this dose the method failed its check. With La, Al and Y, mean shifts from the blank were 0.165 V off, where predicting no shift gives 0.166, though the three came out in the measured order. From the stack with no layer, which wasn't the check's zero, they were 0.05 V off. The measured values were interpolated or scaled from other doses, and the other elements and quantities are unchecked at this one. No measured shift was compared for Po.", "limits": "There is no silicon channel, gate metal or fixed charge, and the layer was put at the interface by hand. The potentials have no explicit long-range electrostatics. PET-MAD's energies favour large dipoles more than r²SCAN's do, so it probably exaggerates differences between layers. The slab's free faces can set its gap. The melt's height is fixed by an assumed volume for each oxide, which the added thickness mostly repeats.", "note": "This is one small glass. Its step scatters from glass to glass by 0.6 to 1.2 V, depending on the layer, so only the mean of many is a prediction. A state's shares are as the DFT code divides it among the atoms, and another division would give other shares.", "zero_of_the_shifts": "The blank only adds HfO₂ to HfO₂, which should shift nothing, yet its vacuum step lies 0.21 ± 0.05 V from that of the stack with no layer, for an unknown cause. So the zero of these shifts is unsure by about that much, and those from the blank were mostly more negative than the measured ones.", "threshold_shift_of_all_cells_V": {"mean": -0.795, "standard_error": 0.072, "cells": 125, "mean_from_the_stack_with_no_layer": -0.567}, "r2SCAN": {"vacuum_step_hafnia_less_silica_eV": -0.878, "slab_gap_eV": 3.433, "highest_filled_state_shares": {"O": 0.95, "Si": 0.0, "Hf": 0.05, "Po": 0.0}, "lowest_empty_state_shares": {"O": 0.43, "Si": 0.0, "Hf": 0.08, "Po": 0.49}, "threshold_shift_V": -1.004, "largest_force_left_eV_per_angstrom": 0.101, "dopants": {"Po": {"effective_coordination_number": 3.49, "oxygen_bond_angstrom": 2.066, "share_of_its_oxygens_on_Si": 0.31, "share_of_its_oxygens_on_Hf": 0.54}}, "Si_O_Si_bridges": 43, "oxygens_on_one_Si": 10, "O_O_bonds": 0}, "structure_from_the_learned_potentials": {"cell_angstrom": [10.5, 10.5, 28.0], "elements": "O O Si O O O O Si O O O Si O O O Si O Si Si O O O O O O O Si O Si Si O O O Si O O Si O Si O Si O O O O Si O O Si O Si O O O O Si O O Si O O Si Si O O Si Si O Si Si O O O Hf O Hf O Hf Hf Hf Hf Hf O O O O O Hf O O O O O O O Hf O Hf O Hf O Hf O O Hf O Hf O Hf O O O Hf O O O O Hf O O O O O Hf O Hf Hf O O O Hf O Hf O O O O Hf O Hf O O O O O Po O O Po O O Po O Po O O", "tags": "011101100111100111110100110110010101000001100110000011000111101100001101111222121222221211121211222122211122121111222122121211211211111122222121111111111111", "positions_angstrom": [[8.967, 6.445, 8.206], [7.98, 0.761, 12.419], [0.264, 2.032, 13.949], [2.632, 6.172, 11.571], [9.405, 0.626, 8.092], [5.662, 7.7, 14.653], [9.185, 5.0, 10.312], [9.169, 3.607, 6.337], [5.308, 5.463, 5.378], [3.502, 3.249, 12.387], [6.848, 8.619, 12.575], [6.892, 7.232, 11.734], [3.412, 8.53, 11.877], [7.286, 8.563, 7.969], [1.901, 3.538, 7.618], [9.394, 10.467, 12.242], [7.312, 0.161, 9.598], [2.096, 4.276, 9.037], [8.944, 10.472, 9.464], [2.821, 9.639, 9.774], [4.008, 9.13, 7.458], [3.7, 4.618, 9.123], [6.119, 5.39, 7.81], [0.86, 5.498, 8.879], [4.52, 6.954, 9.683], [5.106, 10.304, 11.161], [3.455, 10.267, 8.454], [7.768, 6.024, 12.41], [3.956, 7.038, 11.244], [6.698, 5.622, 6.259], [3.082, 10.198, 5.296], [9.784, 0.516, 10.726], [2.336, 0.606, 7.63], [6.089, 9.082, 13.953], [7.866, 4.524, 5.912], [1.168, 7.812, 13.887], [9.377, 0.523, 6.465], [7.292, 7.122, 5.903], [1.704, 3.716, 6.016], [3.676, 7.601, 5.163], [1.979, 0.696, 6.035], [2.788, 10.243, 16.916], [5.37, 6.662, 11.937], [3.804, 6.419, 7.342], [4.608, 0.813, 8.976], [2.278, 2.471, 11.654], [6.32, 2.131, 10.896], [8.884, 2.026, 6.012], [8.414, 7.812, 8.88], [9.402, 3.874, 7.922], [4.685, 5.792, 8.534], [0.396, 0.261, 5.887], [1.871, 3.174, 10.233], [1.004, 2.699, 12.648], [2.661, 4.949, 5.453], [9.754, 5.168, 8.827], [0.123, 4.007, 5.654], [10.279, 5.558, 12.612], [5.874, 0.764, 10.099], [8.374, 3.451, 12.153], [7.525, 7.431, 10.242], [7.172, 8.71, 6.335], [8.901, 4.964, 11.904], [2.66, 0.849, 11.671], [8.358, 9.813, 5.966], [4.127, 9.036, 5.842], [3.829, 6.07, 5.76], [2.122, 2.226, 5.459], [7.287, 2.23, 12.25], [3.51, 10.022, 11.208], [5.762, 9.239, 5.669], [9.479, 8.915, 9.306], [1.32, 1.776, 15.184], [5.972, 6.02, 15.546], [0.317, 4.616, 19.244], [3.878, 9.4, 21.303], [0.376, 5.519, 22.782], [2.125, 1.563, 22.406], [3.705, 8.415, 17.465], [7.373, 4.156, 21.313], [5.751, 5.415, 18.706], [2.126, 6.816, 22.411], [9.116, 5.566, 20.831], [7.378, 7.964, 22.837], [9.114, 0.315, 20.819], [0.376, 7.961, 22.833], [9.763, 3.012, 14.714], [0.375, 4.153, 21.308], [7.428, 9.576, 19.156], [3.879, 1.638, 18.813], [7.342, 1.586, 19.058], [5.628, 8.285, 21.022], [6.066, 1.622, 16.837], [2.125, 5.565, 20.827], [7.369, 6.787, 18.876], [7.07, 8.293, 17.574], [7.373, 2.711, 22.835], [7.375, 9.402, 21.303], [9.122, 3.039, 21.019], [9.121, 5.582, 18.642], [9.125, 8.286, 21.019], [0.374, 9.401, 21.304], [7.37, 0.269, 22.777], [9.008, 1.569, 17.071], [5.728, 1.157, 14.901], [0.388, 9.829, 19.182], [9.121, 1.565, 22.405], [5.624, 3.039, 21.021], [2.192, 0.568, 18.715], [5.627, 5.568, 20.829], [7.744, 6.888, 16.156], [8.82, 9.174, 17.121], [0.175, 2.896, 16.623], [10.349, 0.558, 13.416], [3.877, 0.266, 22.776], [2.127, 3.036, 21.016], [0.376, 2.709, 22.828], [9.165, 0.219, 18.602], [5.623, 0.316, 20.817], [3.876, 7.96, 22.833], [7.395, 4.258, 19.192], [2.126, 8.286, 21.019], [5.507, 9.51, 17.318], [5.627, 6.815, 22.415], [3.812, 9.552, 19.217], [7.51, 2.858, 17.555], [5.623, 1.562, 22.406], [10.232, 6.828, 17.531], [3.951, 4.548, 19.116], [0.367, 0.268, 22.776], [5.524, 0.589, 18.68], [6.213, 4.472, 16.959], [2.126, 5.196, 18.538], [0.537, 9.459, 16.021], [4.738, 4.934, 14.489], [3.989, 2.157, 15.038], [7.372, 5.519, 22.793], [9.124, 6.816, 22.415], [3.872, 2.708, 22.835], [3.876, 4.152, 21.31], [2.123, 0.313, 20.823], [1.692, 4.25, 16.829], [3.875, 5.518, 22.785], [9.108, 4.179, 17.205], [9.557, 8.872, 12.3], [0.729, 7.335, 12.024], [6.455, 2.429, 13.612], [4.777, 10.103, 13.91], [3.107, 3.78, 14.368], [3.116, 8.072, 15.602], [5.239, 6.88, 17.297], [9.802, 7.846, 15.812], [2.581, 7.028, 18.262], [2.211, 9.702, 14.892], [7.038, 10.024, 14.871], [0.744, 1.796, 18.229]]}, "structure_after_r2SCAN": {"cell_angstrom": [10.5, 10.5, 28.0], "elements": "O O Si O O O O Si O O O Si O O O Si O Si Si O O O O O O O Si O Si Si O O O Si O O Si O Si O Si O O O O Si O O Si O Si O O O O Si O O Si O O Si Si O O Si Si O Si Si O O O Hf O Hf O Hf Hf Hf Hf Hf O O O O O Hf O O O O O O O Hf O Hf O Hf O Hf O O Hf O Hf O Hf O O O Hf O O O O Hf O O O O O Hf O Hf Hf O O O Hf O Hf O O O O Hf O Hf O O O O O Po O O Po O O Po O Po O O", "tags": "011101100111100111110100110110010101000001100110000011000111101100001101111222121222221211121211222122211122121111222122121211211211111122222121111111111111", "positions_angstrom": [[8.967, 6.445, 8.206], [8.084, 0.623, 12.402], [0.445, 1.852, 13.932], [2.653, 6.132, 11.474], [9.405, 0.626, 8.092], [6.093, 7.388, 14.771], [9.204, 4.942, 10.309], [9.169, 3.607, 6.337], [5.308, 5.463, 5.378], [3.619, 3.116, 12.417], [6.946, 8.454, 12.576], [6.919, 7.092, 11.714], [3.45, 8.489, 11.87], [7.286, 8.563, 7.969], [1.901, 3.538, 7.618], [9.513, 10.353, 12.211], [7.336, 0.13, 9.598], [2.104, 4.267, 9.044], [8.971, 10.457, 9.461], [2.833, 9.594, 9.757], [4.008, 9.13, 7.458], [3.706, 4.62, 9.116], [6.119, 5.39, 7.81], [0.86, 5.498, 8.879], [4.561, 6.965, 9.669], [5.134, 10.236, 11.146], [3.455, 10.267, 8.454], [7.752, 5.845, 12.382], [3.984, 7.002, 11.223], [6.698, 5.622, 6.259], [3.082, 10.198, 5.296], [9.855, 0.469, 10.704], [2.336, 0.606, 7.63], [6.362, 8.804, 14.057], [7.866, 4.524, 5.912], [1.329, 7.63, 13.792], [9.377, 0.523, 6.465], [7.292, 7.122, 5.903], [1.704, 3.716, 6.016], [3.676, 7.601, 5.163], [1.979, 0.696, 6.035], [3.319, 9.86, 16.877], [5.376, 6.578, 11.928], [3.804, 6.419, 7.342], [4.608, 0.813, 8.976], [2.354, 2.434, 11.665], [6.371, 2.048, 10.951], [8.884, 2.026, 6.012], [8.414, 7.812, 8.88], [9.402, 3.874, 7.922], [4.685, 5.792, 8.534], [0.396, 0.261, 5.887], [1.935, 3.165, 10.251], [1.068, 2.639, 12.64], [2.661, 4.949, 5.453], [9.754, 5.168, 8.827], [0.123, 4.007, 5.654], [10.29, 5.452, 12.626], [5.895, 0.722, 10.101], [8.474, 3.313, 12.159], [7.554, 7.357, 10.236], [7.172, 8.71, 6.335], [8.944, 4.84, 11.897], [2.707, 0.795, 11.659], [8.358, 9.813, 5.966], [4.127, 9.036, 5.842], [3.829, 6.07, 5.76], [2.122, 2.226, 5.459], [7.389, 2.089, 12.268], [3.534, 9.97, 11.18], [5.762, 9.239, 5.669], [9.492, 8.898, 9.291], [1.648, 1.598, 15.035], [6.484, 5.607, 15.498], [0.836, 4.144, 19.237], [4.383, 8.926, 21.305], [0.882, 5.045, 22.785], [2.63, 1.09, 22.408], [4.2, 7.976, 17.385], [7.879, 3.682, 21.315], [6.247, 4.96, 18.686], [2.632, 6.342, 22.413], [9.622, 5.093, 20.833], [7.884, 7.49, 22.839], [9.619, -0.158, 20.822], [0.881, 7.488, 22.835], [9.96, 2.709, 14.844], [0.881, 3.679, 21.31], [7.878, 9.086, 19.164], [4.429, 1.177, 18.883], [7.846, 1.111, 19.048], [6.134, 7.812, 21.024], [6.542, 1.257, 16.86], [2.63, 5.092, 20.829], [7.855, 6.318, 18.851], [7.532, 7.826, 17.558], [7.879, 2.237, 22.837], [7.881, 8.928, 21.305], [9.628, 2.566, 21.021], [9.63, 5.145, 18.706], [9.63, 7.812, 21.021], [0.88, 8.927, 21.306], [7.876, -0.205, 22.779], [9.63, 1.183, 17.227], [6.028, 0.897, 14.966], [0.877, 9.482, 19.151], [9.627, 1.092, 22.407], [6.129, 2.566, 21.023], [2.723, 0.148, 18.716], [6.132, 5.094, 20.831], [8.269, 6.526, 16.076], [9.255, 8.766, 17.108], [0.683, 2.563, 16.651], [10.514, 0.403, 13.359], [4.383, -0.208, 22.778], [2.633, 2.563, 21.018], [0.881, 2.236, 22.83], [9.591, -0.27, 18.633], [6.128, -0.157, 20.819], [4.382, 7.487, 22.835], [7.879, 3.788, 19.193], [2.631, 7.813, 21.021], [6.007, 9.077, 17.271], [6.133, 6.341, 22.418], [4.323, 9.065, 19.176], [8.041, 2.429, 17.567], [6.129, 1.088, 22.408], [10.734, 6.482, 17.718], [4.455, 4.092, 19.093], [0.873, -0.205, 22.778], [6.03, 0.116, 18.694], [6.773, 4.084, 16.919], [2.64, 4.767, 18.548], [0.951, 9.16, 16.058], [5.037, 4.64, 14.611], [4.28, 1.881, 15.131], [7.878, 5.046, 22.795], [9.63, 6.343, 22.417], [4.378, 2.235, 22.837], [4.381, 3.679, 21.312], [2.628, -0.16, 20.825], [2.187, 3.981, 16.742], [4.381, 5.045, 22.787], [9.606, 3.806, 17.239], [9.68, 8.757, 12.207], [0.763, 7.187, 11.982], [6.621, 2.249, 13.671], [5.002, 9.767, 14.134], [3.403, 3.506, 14.468], [3.351, 7.64, 15.589], [5.744, 6.441, 17.272], [10.366, 7.428, 15.954], [3.145, 6.585, 18.262], [2.62, 9.37, 14.928], [7.36, 9.816, 14.82], [1.556, 1.558, 18.126]]}, "run_times": ["melt and quench of 2 cells with the learned potential PET-MAD, 64 runs (156 atoms): 1,996 to 5,693 s each on 4 vCPUs (AMD EPYC, Intel Xeon).", "r²SCAN relaxation, 128 runs (156 atoms): 351 to 2,498 s each on 16 vCPUs (AMD EPYC, Intel Xeon).", "HSE06 single point, 4 runs (156 atoms): 860 to 1,402 s each on 16 vCPUs (AMD EPYC, Intel Xeon)."]}